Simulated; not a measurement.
{"formula": "SrBi2Nb2O9", "space_group": "Cmc2_1", "property": "the optical frequencies, with the atoms that move in each", "method": {"name": "lattice dynamics at Γ, starting from the crystal as relaxed in HSE06+D3", "program": "our DFT code", "run_in": "HSE06+D3", "as_run": ["Our DFT code calculated the vibrations at Γ by perturbation theory in HSE06+D3, for the relaxed crystal. The force constants come from a coarser k-mesh than usual, and are corrected by the change that r²SCAN shows between the two."], "in_general": "The harmonic frequencies at the zone centre of the primitive cell are calculated in the ground state's own method and magnetic order, for a metal or an insulator. They leave out the longitudinal shift, anharmonicity and the rest of the zone, so they can't show that a crystal is stable. Against 15 or more crystals' measurements, r²SCAN's and HSE06's highest frequency was typically 2 or 3% off, more if soft. Our DFT code gives the force constants, or VASP the forces on displaced atoms, from which our own scripts take them. The scripts impose the crystal's symmetry and the acoustic sum rule, and find the modes."}, "notes": ["Our DFT code calculated the vibrations at Γ by perturbation theory in HSE06+D3, for the relaxed crystal. The force constants come from a coarser k-mesh than usual, and are corrected by the change that r²SCAN shows between the two."], "structure": {"cell": {"a": 24.571, "b": 5.5, "c": 5.504}, "sites": [["Sr", "4a", 0, 0.249, 0], ["Bi", "8b", 0.1996, 0.2218, 0.0624], ["Nb", "8b", 0.0846, 0.2508, 0.4941], ["O", "4a", 0, 0.297, 0.4659], ["O", "8b", 0.0685, 0.0214, 0.742], ["O", "8b", 0.0858, 0.4693, 0.1936], ["O", "8b", 0.1584, 0.1858, 0.4645], ["O", "8b", 0.2494, 0.4845, 0.2756]], "relaxed_in": "HSE06+D3", "starting_structure": "a calculated one from the Materials Project"}, "values": {"lowest_optical_vibration_at_Γ_in_cm⁻¹": 29, "highest_vibration_at_Γ_without_the_longitudinal_shift_in_cm⁻¹": 928}, "notes_on_the_results": {"notes": ["Optical vibrations at Γ in cm⁻¹, each with the element that has the largest share of its kinetic energy: 29 (57% Bi), 40 (86% Bi), 46 (53% Bi), 49 (53% Bi), 76 (77% Bi), 80 (97% Bi), 80 (77% Bi), 81 (78% Bi), 101 (62% O), 103 (56% O), 105 (53% Bi), 111 (44% Bi), 125 (47% Nb), 128 (63% O), 129 (54% Bi), 140 (70% Sr), 143 (86% Sr), 148 (71% O), 149 (64% Bi), 154 (55% Nb), 158 (77% Sr), 160 (75% Bi), 166 (67% O), 169 (49% Sr), 173 (42% O), 187 (42% Nb), 190 (57% Sr), 198 (70% O), 203 (72% O), 210 (67% O), 225 (69% O), 228 (75% O), 228 (88% O), 235 (82% O), 236 (57% O), 251 (84% O), 253 (92% O), 261 (88% O), 262 (89% O), 272 (96% O), 280 (60% O), 284 (91% O), 287 (85% O), 313 (97% O), 317 (94% O), 323 (98% O), 328 (52% O), 337 (97% O), 343 (66% O), 346 (54% Nb), 349 (68% Nb), 362 (71% O), 374 (98% O), 374 (56% Nb), 376 (96% O), 414 (98% O), 436 (100% O), 439 (89% O), 439 (93% O), 449 (89% O), 456 (88% O), 458 (98% O), 465 (99% O), 468 (97% O), 469 (89% O), 501 (99% O), 534 (96% O), 561 (97% O), 574 (98% O), 585 (98% O), 588 (99% O), 604 (98% O), 636 (92% O), 651 (89% O), 657 (87% O), 660 (87% O), 660 (89% O), 771 (96% O), 823 (86% O), 928 (99% O), 928 (99% O). In a polar crystal these are the transverse frequencies.", "Each element's frequency in cm⁻¹, if one of its atoms moved in every primitive cell, all in step, with the other atoms held, as a root mean square over sites and directions: Sr 161, Bi 123, Nb 300 and O 447. The root mean square of all the frequencies at Γ, with the three acoustic ones as zero, is 381 cm⁻¹."]}, "run_times": {"this_calculation": ["Our DFT code, HSE06+D3 DFPT Γ-point phonons with their ground state (28 atoms, 15 k-points): 14 min on 32 vCPUs (Intel Xeon).", "Our DFT code, r²SCAN DFPT Γ-point phonons with their ground state, 2 runs (28 atoms): 58 s (15 k-points) and 1.9 min (48 k-points) on 16 vCPUs (AMD EPYC).", "Together these used 8.3 vCPU-hours."]}}